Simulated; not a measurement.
{"formula": "ZnNiTe", "space_group": "R3m", "property": "band gap", "method": {"name": "HSE06, without phonons or spin–orbit coupling", "program": "dft", "known_error": "In our tests HSE06 closed several narrow gaps, of up to 0.3 eV, and an optical one of 0.75 eV. A zero can also be false where the real crystal has a lower symmetry."}, "notes": ["The calculation keeps the crystal's symmetry, so it could miss a gap that needs orbitals or charges to order, or atoms to pair."], "values": {"band_gap_eV": 0.0, "band_gap_with_spin_orbit_eV": null}, "structure": {"cell": {"a": 4.043, "c": 24.658}, "sites": [["Zn", "3a", 0, 0, 0], ["Zn", "3a", 0, 0, 0.2701], ["Ni", "3a", 0, 0, 0.372], ["Ni", "3a", 0, 0, 0.6487], ["Te", "3a", 0, 0, 0.5471], ["Te", "3a", 0, 0, 0.7499]], "relaxed_in": "r²SCAN+rVV10", "starting_structure": "a calculated one from the Alexandria database"}, "ground_state": {"method": "r²SCAN+rVV10", "program": "dft", "energy_above_hull_meV_per_atom": 73, "band_gap_eV": 0.0, "band_gap_with_spin_orbit_eV": 0.0, "magnetic_order": "none"}, "notes_on_the_results": {"notes": ["HSE06 with spin–orbit coupling wasn't run, since so plain a metal would have no gap with it either."]}, "run_times": {"this_property": ["HSE06 single point with band energies (6 atoms, 196 k-points, bands at 4 k-points): 34 s on 16 vCPUs (AMD EPYC).", "HSE06 single point (6 atoms, 196 k-points): 26 s on 16 vCPUs (AMD EPYC).", "Together these used 16 vCPU-minutes."]}}